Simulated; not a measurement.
{"formula": "Ba3Pd4Ga4", "space_group": "I-43m", "property": "relaxed structure and formation energy", "method": {"name": "r²SCAN", "program": "dft", "known_error": "On alloys and other crystals with few anions or none in our tests, it missed measured formation enthalpies by 0.05 eV per atom and volumes by 1.5% on average. Its competing phases and elements may have used any of our builds. Put on one zero, their energies agreed within 0.13 meV per atom in nine of ten, but about one magnetic run in fifty ended in another state."}, "notes": ["A learned potential took the relaxation's first steps, and DFT finished it. No distortion of lower symmetry was looked for, except any that an order of spins or orbitals brings, so the crystal may be unstable against one.", "The hull is built from a list of measured and predicted phases of these elements, in the same method. Most of those were relaxed by a learned potential and then loosely by DFT, which in a few left the potential's cell as it was.", "In our tests the cohesive energies of 22 transition metals missed by 0.4 eV per atom on average, and a compound carries its elements' errors in proportion.", "The states at the Fermi level are averaged over about 0.1 eV.", "The formation energy is relative to bcc Ba, fcc Pd (ferromagnetic in r²SCAN, unlike the real metal; the moments lower that metal by about 10 meV per Pd atom) and α-Ga.", "Our list of phases has no other structure of this formula, so none was compared."], "values": {"formation_energy_eV_per_atom": -0.66, "energy_above_hull_meV_per_atom": 60, "cohesive_energy_eV_per_atom": 3.74, "band_gap_eV": 0.0, "states_at_fermi_level_per_eV_per_atom": 0.57, "unenhanced_sommerfeld_coefficient_mJ_per_K2_per_mol_of_atoms": 1.35, "density_g_per_cm3": 7.14, "volume_Å3_per_atom": 23.61, "magnetic_order": "none", "dimensions_of_bonding": 3, "is_polar": false, "nearest_neighbours_Å": {"Pd–Ga": 2.52, "Ba–Ga": 3.3}, "neighbours": {"Ba": "8 Ga (4 at 3.30 and 4 at 3.85 Å), 4 Pd at 3.32 Å and 4 Ba at 4.02 Å", "Pd": "4 Ga (1 at 2.52 and 3 at 2.65 Å), 3 Pd at 2.97 Å and 3 Ba at 3.32 Å", "Ga": "4 Pd (1 at 2.52 and 3 at 2.65 Å) and 6 Ba (3 at 3.30 and 3 at 3.85 Å)"}, "lowest_mixture_of_other_formulas": [{"formula": "BaPdGa", "space_group": "P2_13", "share_of_atoms": 0.545, "formation_energy_eV_per_atom": -0.705, "structure_is_from": "Alexandria"}, {"formula": "BaPd2Ga2", "space_group": "P2_1/c", "share_of_atoms": 0.455, "formation_energy_eV_per_atom": -0.739, "structure_is_by_analogy": true}], "energy_above_that_mixture_meV_per_atom": 60}, "structure": {"cell": {"a": 8.038}, "sites": [["Ba", "6b", 0, 0.5, 0.5], ["Pd", "8c", 0.1308, 0.1308, 0.1308], ["Ga", "8c", 0.3116, 0.3116, 0.3116]], "relaxed_in": "r²SCAN", "before_relaxation": {"source": "a calculated one from the Alexandria database", "space_group": "I-43m", "cell": {"a": 8.116}, "sites": [["Ba", "6b", 0, 0.5, 0.5], ["Pd", "8c", 0.1313, 0.1313, 0.1313], ["Ga", "8c", 0.312, 0.312, 0.312]]}}, "notes_on_the_results": {"notes": ["No lower state came from starting with parallel spins."]}, "run_times": {"relaxation_and_ground_state": ["The learned potential PET-MAD, first guess at the structure, which DFT may not use (11 atoms): 11 s on 4 vCPUs (AMD EPYC).", "r²SCAN single point, 5 runs (11 atoms): from 7 s (5×5×5 k-mesh, light settings) to 13 s (7×7×7 k-mesh) on 4 vCPUs (AMD EPYC), summing to 54 s.", "r²SCAN relaxation (11 atoms, 6×6×6 k-mesh, 4 steps): 15 s on 4 vCPUs (AMD EPYC).", "r²SCAN single point with band energies (11 atoms, 6×6×6 k-mesh, bands at 50 k-points): 26 s on 4 vCPUs (AMD EPYC).", "Together these used 7.1 vCPU-minutes."]}}